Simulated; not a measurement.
{"formula": "CsFeS2", "space_group": "Immm", "property": "phonon spectrum", "method": {"name": "harmonic phonons by finite displacements in r²SCAN+rVV10", "program": "The DFT code for the forces and phonopy 4.13 for the interpolation, with our own scripts for the force constants and sums", "known_error": "In our tests of r²SCAN on magnetic insulators, mostly with a U, the highest optical frequency at Γ, without any longitudinal shift, was typically 1% from the measured one and at worst 35% (17 crystals), and the entropy, which lacks the spins' part, up to 22% too low (4)."}, "notes": ["The force constants are from frozen waves at 5 distinct wavevectors, on a superlattice that is at least 10 Å across.", "The LO–TO splitting is from Born charges and ε∞ found by perturbation theory with PBEsol+U, on the crystal as relaxed in PBEsol+U, with a U of 3.5 eV on Fe, so the longitudinal modes and the highest frequency are less sure than the rest.", "The optical frequencies at Γ are without the shift of the longitudinal modes.", "The sums over the modes are given whether or not the crystal survives to each temperature, and leave out anharmonicity, thermal expansion and the spins' part.", "An instability between the calculated wavevectors could be missed, as could a weak one to a uniform strain.", "The Debye temperature is that of a Debye spectrum with the same mean frequency, and can lie far from the usual one, which rests on the sound waves.", "The dispersion's lines are in the reciprocal axes of the conventional cell, and run from Γ up to the wave that doubles the primitive cell. A point with * is interpolated, which is least sure for the lowest branches, and can make a real mode imaginary. At ζ = 0 the longitudinal modes have their shift for that direction.", "Wavevectors q are in the reciprocal axes of the conventional cell.", "The remaining notes are on the crystal's structure and ground state.", "Without a U, the gap in r²SCAN+rVV10 of a compound with moments on an open d shell can be several times too narrow.", "r²SCAN+rVV10 can choose the wrong magnetic order, or give one to a crystal that really has none."], "values": {"has_imaginary_modes": false, "highest_frequency_cm-1": 401, "optical_frequencies_at_gamma_cm-1": [23, 52, 66, 67, 76, 76, 82, 125, 138, 149, 166, 168, 239, 288, 299, 303, 314, 364, 383, 384, 392], "highest_longitudinal_frequency_at_gamma_cm-1": 398, "frequencies_at_zone_boundary_cm-1": {"q = (0, 0, 1)": [14, 34, 40, 42, 46, 64, 69, 72, 75, 81, 125, 139, 145, 166, 168, 240, 287, 298, 303, 315, 364, 382, 393, 401], "q = (0, 1/2, 1/2)": [25, 39, 47, 51, 58, 65, 71, 72, 77, 78, 128, 139, 146, 170, 171, 237, 287, 299, 303, 313, 361, 382, 390, 401], "q = (1/2, 0, 1/2)": [30, 43, 43, 47, 54, 58, 72, 83, 89, 99, 110, 147, 155, 171, 181, 185, 307, 311, 318, 322, 369, 374, 378, 382], "q = (1/2, 1/2, 0)": [32, 47, 55, 58, 63, 63, 64, 80, 99, 100, 112, 149, 153, 170, 180, 189, 308, 310, 317, 320, 365, 366, 377, 389]}, "dispersion_cm-1": {"(ζ, 0, 0)": {"ζ = 0": [0, 0, 0, 23, 52, 66, 67, 76, 82, 82, 125, 138, 149, 166, 168, 239, 288, 299, 303, 352, 364, 383, 384, 392], "ζ = 1/4*": [20, 25, 40, 47, 51, 65, 67, 77, 92, 104, 108, 113, 160, 171, 178, 215, 300, 303, 307, 343, 366, 381, 381, 386], "ζ = 1/2*": [29, 31, 48, 50, 59, 63, 64, 83, 89, 99, 110, 146, 155, 171, 181, 185, 307, 311, 318, 323, 368, 378, 378, 380], "ζ = 3/4*": [23, 31, 43, 44, 57, 62, 71, 80, 90, 102, 108, 111, 159, 171, 177, 215, 300, 303, 308, 329, 359, 380, 386, 392], "ζ = 1": [14, 34, 40, 42, 46, 64, 69, 72, 75, 81, 125, 139, 145, 166, 168, 240, 287, 298, 303, 315, 364, 382, 393, 401]}, "(0, ζ, 0)": {"ζ = 0": [0, 0, 0, 23, 52, 66, 67, 76, 82, 94, 125, 138, 149, 167, 168, 239, 288, 299, 303, 314, 364, 383, 392, 398], "ζ = 1/4*": [12, 14, 40, 41, 51, 64, 65, 74, 82, 92, 126, 138, 148, 169, 169, 238, 288, 299, 303, 313, 362, 383, 390, 399], "ζ = 1/2*": [27, 27, 49, 54, 63, 64, 70, 72, 75, 80, 128, 139, 146, 171, 171, 237, 287, 299, 303, 313, 361, 385, 387, 401], "ζ = 3/4*": [36, 37, 44, 47, 48, 63, 70, 71, 74, 82, 126, 139, 145, 168, 169, 238, 287, 299, 303, 314, 362, 385, 390, 401], "ζ = 1": [14, 34, 40, 42, 46, 64, 69, 72, 75, 81, 125, 139, 145, 166, 168, 240, 287, 298, 303, 315, 364, 382, 393, 401]}, "(0, 0, ζ)": {"ζ = 0": [0, 0, 0, 23, 52, 66, 76, 76, 82, 87, 125, 138, 149, 166, 168, 239, 288, 299, 303, 314, 364, 384, 392, 398], "ζ = 1/4*": [5, 12, 20, 25, 52, 63, 75, 75, 83, 86, 125, 138, 148, 166, 168, 239, 288, 299, 303, 314, 364, 383, 392, 398], "ζ = 1/2*": [10, 23, 29, 39, 53, 55, 72, 75, 82, 83, 125, 139, 147, 166, 168, 239, 288, 299, 303, 314, 364, 383, 392, 400], "ζ = 3/4*": [13, 33, 33, 46, 50, 55, 70, 75, 78, 81, 125, 139, 145, 166, 168, 240, 287, 299, 303, 315, 364, 382, 393, 401], "ζ = 1": [14, 34, 40, 42, 46, 64, 69, 72, 75, 81, 125, 139, 145, 166, 168, 240, 287, 298, 303, 315, 364, 382, 393, 401]}}, "density_of_states": {"bin_width_cm-1": 25, "percent_of_modes": [1, 13, 16, 10, 7, 4, 8, 5, 1, 1, 0, 3, 11, 2, 5, 11, 0]}, "mean_frequency_cm-1": 180, "mean_frequency_by_element_cm-1": {"Cs": 55, "Fe": 218, "S": 223}, "debye_temperature_of_the_mean_frequency_K": 345, "widest_gap_cm-1": 47, "branch_groups": [{"branches": 16, "range_cm-1": [0, 240], "kinetic_energy_percent": {"S": 41, "Cs": 37, "Fe": 21}}, {"branches": 8, "range_cm-1": [287, 401], "kinetic_energy_percent": {"S": 68, "Fe": 32}}], "zero_point_energy_meV_per_atom": 33.5, "vibrational_free_energy_meV_per_atom": {"50 K": 32, "100 K": 26, "200 K": 3, "298 K": -31, "600 K": -176, "1000 K": -427}, "vibrational_entropy_J_per_K_mol_atoms": {"50 K": 7.1, "100 K": 15.7, "200 K": 28.4, "298 K": 37.1, "600 K": 53.8, "1000 K": 66.3}, "isochoric_heat_capacity_J_per_K_mol_atoms": {"50 K": 9.6, "100 K": 15.3, "200 K": 20.9, "298 K": 22.9, "600 K": 24.4, "1000 K": 24.7}, "isochoric_specific_heat_at_298_K_J_per_g_K": 0.362, "mean_on_site_force_constant_N_per_m": {"Cs": 27, "Fe": 206, "S": 120}, "rms_displacement_along_one_axis_at_298_K_Å": {"Cs": 0.166, "Fe": 0.133, "S": 0.158}, "rms_displacement_along_one_axis_at_0_K_Å": {"Cs": 0.051, "Fe": 0.049, "S": 0.062}, "rms_displacement_by_axis_at_298_K_Å": {"Cs": {"a": 0.163, "b": 0.167, "c": 0.167}, "Fe": {"a": 0.103, "b": 0.138, "c": 0.153}, "S": {"a": 0.131, "b": 0.153, "c": 0.185}}}, "structure": {"cell": {"a": 5.436, "b": 7.103, "c": 11.737}, "sites": [["Cs", "4i", 0, 0, 0.3305], ["Fe", "4e", 0.2486, 0, 0], ["S", "4g", 0, 0.2485, 0], ["S", "4j", 0.5, 0, 0.1504]], "relaxed_in": "r²SCAN+rVV10", "starting_structure": "a measured one from the Crystallography Open Database"}, "ground_state": {"method": "r²SCAN+rVV10", "program": "dft", "energy_above_hull_meV_per_atom": 0, "magnetic_order": "antiferromagnetic"}, "notes_on_the_results": {"notes": ["The zone's boundary is listed only where a wave doubles the cell. The softest mode there has 45% of its kinetic energy on Cs, 29% on S and 26% on Fe, and moves the atoms mostly along b.", "The forces are those of its calculated antiferromagnetic order at 0 K."]}, "run_times": {"this_property": ["r²SCAN+rVV10 single point (8 atoms, 128 k-points, spin-polarised): 37 s on 4 vCPUs (AMD EPYC).", "r²SCAN+rVV10 single point, 35 runs (spin-polarised): from 11 s (8 atoms, 128 k-points) to 40 s (16 atoms, 64 k-points) on 16 vCPUs, summing to 15 min.", "PBEsol+U single point, 2 runs (8 atoms, spin-polarised): 13 s (48 k-points) and 27 s (160 k-points) on 4 vCPUs (AMD EPYC).", "PBEsol+U relaxation (8 atoms, 48 k-points, spin-polarised, 5 steps): 25 s on 4 vCPUs (AMD EPYC).", "PBEsol+U single point with band energies, 2 runs (8 atoms, 160 k-points, spin-polarised): 39 s (bands at 47 k-points) and 48 s (bands at 66 k-points) on 4 vCPUs (AMD EPYC).", "PBEsol+U DFPT permittivity and Born charges with their ground state (8 atoms, 72 k-points, 288-point k-mesh for the field's response in a reduced basis, 640-point k-mesh for the sum of the electric susceptibility, spin-polarised): 2.7 min on 16 vCPUs (AMD EPYC).", "phonopy, phonon spectrum and thermal properties from given force constants (8 atoms): 4 s on 4 vCPUs (AMD EPYC).", "phonopy, phonon density of states from given force constants (8 atoms): 1 s on 4 vCPUs (AMD EPYC).", "phonopy, phonon dispersion from given force constants (8 atoms): 1 s on 4 vCPUs (AMD EPYC).", "Together these used 5.0 vCPU-hours."]}}